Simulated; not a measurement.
{"material": "amorphous SiO₂/largely crystalline HfO₂ with an oxide layer of Ca", "family": "dipole layers between amorphous silica and largely crystalline hafnia", "design": {"dopant": "Ca", "codopant": null, "share": 50}, "added_cations_1e14_per_cm2": {"Ca": 7.26}, "method": "Learned potentials made this structure. NEP89 quenched the two films, and PET-MAD relaxed them, and then, with every mass set to 25 u, melted the middle of the stack at 5000 K, held it at 3200 K for 4.5 ps, cooled it to 1400 K in 9 ps and then to 100 K, and relaxed it. r²SCAN at 500 eV (PAW, Γ point, dipole correction) then relaxed it for up to 12 steps, towards 0.12 eV/Å. Atoms tagged 0 stayed where the potentials put them, and those tagged 2 moved as one body. The undoped stacks' and crystalline oxides' values were calculated beforehand in the DFT code, with the same PAW files. A threshold shift is the vacuum step of a blank, which is the same stack with a layer of HfO₂, less this stack's.", "check_against_measurements": "This method missed its check: for six elements, differences between mean shifts were 0.32 V off, where 0.25 was allowed and predicting no change gives 0.44. That supports a large change's direction, and not its size. The other quantities are unchecked. No measured shift was compared for Ca.", "limits": "There is no silicon channel, gate metal or fixed charge, and the layer was put at the interface by hand. The potentials have no explicit long-range electrostatics. PET-MAD's energies favour large dipoles more than r²SCAN's do, so it probably exaggerates differences between layers. The slab's free faces can set its gap. The melt's height is fixed by an assumed volume for each oxide, which the added thickness mostly repeats.", "note": "This is one small glass. Its step scatters from glass to glass by 0.6 to 1.2 V, depending on the layer, so only the mean of many is a prediction. A state's shares are as the DFT code divides it among the atoms, and another division would give other shares.", "zero_of_the_shifts": "The blank only adds HfO₂ to HfO₂, which should shift nothing, yet its vacuum step lies 0.26 ± 0.05 V from that of the stack with no layer, for an unknown cause. So the zero of these shifts is unsure by about that much, and those from the blank were mostly more negative than the measured ones.", "threshold_shift_of_all_cells_V": {"mean": -0.842, "standard_error": 0.079, "cells": 128, "mean_from_the_stack_with_no_layer": -0.578}, "r2SCAN": {"vacuum_step_hafnia_less_silica_eV": 0.812, "slab_gap_eV": 3.035, "highest_filled_state_shares": {"Si": 0.0, "O": 0.94, "Hf": 0.05, "Ca": 0.0}, "lowest_empty_state_shares": {"Si": 0.3, "O": 0.67, "Hf": 0.0, "Ca": 0.03}, "threshold_shift_V": -2.34, "largest_force_left_eV_per_angstrom": 0.421, "dopants": {"Ca": {"effective_coordination_number": 4.44, "oxygen_bond_angstrom": 2.304, "share_of_its_oxygens_on_Si": 0.88, "share_of_its_oxygens_on_Hf": 0.27}}, "Si_O_Si_bridges": 38, "oxygens_on_one_Si": 20, "O_O_bonds": 0}, "structure_from_the_learned_potentials": {"cell_angstrom": [10.5, 10.5, 29.0], "elements": "Si O O O O O O O O O Si O Si O O Si Si Si O O O O Si O O O O O Si O O Si O O O Si Si O O O O O O O O Si O Si O O Si Si Si O Si Si Si Si O O Si O O Si O O O Si O O Si O O O Hf Hf Hf O O Hf Hf O O O O Hf O O O Hf O O Hf O O O Hf O O Hf Hf Hf O Hf O O O O Hf O Hf O O O Hf Hf O O O O Hf O Hf O Hf O O O O Hf O O O O O O O Hf O O O O Hf Hf Ca Ca O Ca O O Ca Ca O Ca O O Ca Ca O O", "tags": "1011111110001011000010010010010011111100010010001011111110001100110001112112111111112222111212121212212112212222211121222121221212221121112112221111111111111111", "positions_angstrom": [[6.407, 3.596, 11.579], [1.604, 3.578, 8.828], [8.102, 3.67, 11.509], [0.062, 3.304, 10.927], [9.51, 1.425, 12.334], [8.149, 9.698, 10.043], [3.302, 0.848, 15.646], [5.794, 4.309, 12.869], [3.042, 3.233, 14.565], [5.848, 6.997, 9.191], [1.526, 3.075, 7.295], [8.261, 9.441, 5.564], [6.561, 0.98, 16.239], [1.726, 1.472, 7.23], [9.551, 6.806, 13.87], [8.888, 8.315, 13.941], [8.939, 3.014, 6.21], [4.393, 4.19, 7.237], [9.164, 0.213, 7.687], [5.529, 4.785, 6.179], [2.549, 0.43, 10.061], [5.599, 0.946, 6.393], [9.341, 0.075, 6.07], [8.309, 8.498, 12.415], [7.541, 5.536, 7.748], [2.897, 3.779, 6.632], [1.948, 10.438, 17.802], [0.413, 10.182, 5.808], [8.28, 0.438, 9.008], [0.585, 4.799, 13.735], [4.138, 5.215, 8.47], [7.196, 8.347, 6.196], [1.437, 5.464, 10.839], [5.983, 8.538, 11.189], [8.96, 1.69, 9.767], [6.449, 8.316, 16.005], [2.913, 9.684, 9.157], [5.961, 2.094, 11.358], [1.435, 9.415, 8.048], [3.192, 10.084, 6.159], [8.231, 4.339, 5.507], [1.103, 2.408, 16.229], [5.116, 2.912, 7.933], [6.744, 0.899, 8.722], [8.141, 7.106, 10.147], [7.1, 5.345, 6.189], [7.702, 2.66, 7.234], [7.386, 6.855, 8.692], [3.418, 8.502, 10.155], [7.171, 6.848, 5.509], [1.509, 3.949, 10.402], [5.035, 5.694, 9.741], [9.166, 2.448, 11.188], [5.947, 4.462, 10.208], [4.451, 7.95, 11.307], [7.602, 8.501, 10.978], [3.898, 7.664, 14.401], [1.708, 10.411, 6.791], [7.702, 8.119, 7.726], [9.097, 1.572, 5.418], [2.25, 1.916, 15.072], [8.667, 4.449, 14.853], [4.488, 10.1, 8.388], [6.295, 1.896, 7.531], [10.037, 9.325, 14.382], [2.682, 3.108, 11.154], [5.653, 8.899, 6.214], [4.717, 10.113, 6.779], [10.487, 3.394, 6.721], [9.343, 4.32, 17.889], [9.947, 5.352, 14.73], [4.322, 6.316, 11.064], [4.773, 6.094, 23.581], [1.297, 7.807, 17.832], [0.061, 2.693, 18.097], [6.212, 9.597, 22.055], [7.932, 4.309, 19.418], [8.92, 6.121, 19.633], [6.66, 7.589, 17.45], [7.994, 0.801, 19.501], [2.685, 7.883, 19.447], [6.5, 2.599, 19.9], [4.396, 0.829, 18.148], [6.405, 6.296, 19.855], [2.332, 6.096, 23.53], [0.962, 2.596, 22.049], [10.024, 9.596, 23.581], [5.097, 0.847, 21.763], [1.188, 6.145, 19.911], [5.273, 2.71, 18.233], [9.098, 9.601, 19.771], [10.346, 7.846, 21.767], [3.668, 9.912, 16.884], [5.098, 7.845, 21.768], [4.02, 7.832, 17.773], [10.348, 4.347, 21.765], [0.063, 9.508, 18.368], [2.332, 2.596, 23.523], [5.878, 9.893, 16.189], [8.878, 4.344, 23.158], [6.215, 2.596, 22.06], [5.179, 6.161, 18.257], [10.024, 6.095, 23.581], [7.793, 7.963, 19.409], [3.722, 9.509, 19.87], [5.098, 4.344, 21.767], [2.373, 0.843, 21.568], [1.263, 2.461, 19.728], [0.963, 6.096, 22.055], [2.332, 9.599, 23.528], [3.625, 4.343, 23.155], [7.583, 2.598, 23.537], [7.626, 4.341, 21.574], [5.355, 7.49, 15.123], [2.659, 4.379, 19.476], [10.417, 6.133, 18.235], [7.625, 0.851, 21.574], [6.515, 4.451, 17.969], [7.624, 7.845, 21.573], [4.773, 9.595, 23.579], [3.626, 0.844, 23.153], [0.167, 5.958, 16.076], [6.212, 6.094, 22.057], [3.082, 8.778, 15.226], [3.627, 7.844, 23.157], [7.582, 9.599, 23.528], [6.638, 9.597, 19.887], [2.375, 4.347, 21.569], [1.204, 9.532, 19.992], [8.877, 7.845, 23.157], [10.026, 2.594, 23.578], [10.346, 0.845, 21.763], [7.035, 1.151, 17.785], [1.322, 4.471, 18.012], [4.773, 2.593, 23.582], [3.76, 6.112, 19.715], [1.414, 1.197, 13.902], [2.863, 0.741, 19.539], [7.583, 6.097, 23.53], [9.042, 2.572, 19.624], [4.008, 4.466, 17.757], [2.375, 7.845, 21.573], [0.962, 9.596, 22.053], [8.878, 0.845, 23.158], [3.274, 4.649, 12.855], [4.299, 1.874, 10.057], [5.534, 2.251, 16.204], [2.252, 4.704, 15.97], [9.3, 7.944, 17.895], [7.74, 8.361, 15.068], [1.289, 1.223, 11.806], [6.722, 3.546, 14.78], [3.058, 6.303, 14.472], [9.771, 1.154, 14.585], [4.004, 8.186, 12.831], [7.613, 1.25, 15.092], [9.979, 5.509, 11.87], [1.044, 7.922, 15.35], [3.777, 2.688, 19.663], [9.751, 0.794, 17.854]]}, "structure_after_r2SCAN": {"cell_angstrom": [10.5, 10.5, 29.0], "elements": "Si O O O O O O O O O Si O Si O O Si Si Si O O O O Si O O O O O Si O O Si O O O Si Si O O O O O O O O Si O Si O O Si Si Si O Si Si Si Si O O Si O O Si O O O Si O O Si O O O Hf Hf Hf O O Hf Hf O O O O Hf O O O Hf O O Hf O O O Hf O O Hf Hf Hf O Hf O O O O Hf O Hf O O O Hf Hf O O O O Hf O Hf O Hf O O O O Hf O O O O O O O Hf O O O O Hf Hf Ca Ca O Ca O O Ca Ca O Ca O O Ca Ca O O", "tags": "1011111110001011000010010010010011111100010010001011111110001100110001112112111111112222111212121212212112212222211121222121221212221121112112221111111111111111", "positions_angstrom": [[6.523, 3.724, 11.639], [1.604, 3.578, 8.828], [8.195, 3.721, 11.358], [0.114, 3.234, 10.942], [9.482, 1.412, 12.326], [8.186, 9.684, 10.007], [3.368, 1.228, 15.489], [6.23, 4.626, 12.894], [2.958, 3.6, 14.377], [5.848, 6.997, 9.191], [1.526, 3.075, 7.295], [8.261, 9.441, 5.564], [6.503, 1.371, 16.111], [1.726, 1.472, 7.23], [9.068, 6.748, 13.938], [8.867, 8.372, 13.913], [8.939, 3.014, 6.21], [4.393, 4.19, 7.237], [9.164, 0.213, 7.687], [5.529, 4.785, 6.179], [2.584, 0.507, 10.056], [5.599, 0.946, 6.393], [9.341, 0.075, 6.07], [8.313, 8.525, 12.37], [7.541, 5.536, 7.748], [2.897, 3.779, 6.632], [1.982, 10.782, 17.682], [0.413, 10.182, 5.808], [8.28, 0.438, 9.008], [0.635, 5.337, 13.515], [4.138, 5.215, 8.47], [7.196, 8.347, 6.196], [1.28, 5.512, 10.739], [5.992, 8.581, 11.114], [8.977, 1.687, 9.736], [6.475, 8.719, 15.927], [2.92, 9.745, 9.159], [5.996, 2.237, 11.512], [1.435, 9.415, 8.048], [3.192, 10.084, 6.159], [8.231, 4.339, 5.507], [1.304, 2.852, 16.252], [5.116, 2.912, 7.933], [6.744, 0.899, 8.722], [8.151, 7.104, 10.134], [7.1, 5.345, 6.189], [7.702, 2.66, 7.234], [7.386, 6.855, 8.692], [3.396, 8.531, 10.124], [7.171, 6.848, 5.509], [1.471, 3.982, 10.386], [5.022, 5.702, 9.752], [9.19, 2.43, 11.166], [5.923, 4.473, 10.226], [4.463, 8.006, 11.25], [7.61, 8.519, 10.955], [3.972, 7.967, 14.363], [1.708, 10.411, 6.791], [7.702, 8.119, 7.726], [9.097, 1.572, 5.418], [2.261, 2.284, 15.005], [9.106, 4.245, 14.87], [4.488, 10.1, 8.388], [6.295, 1.896, 7.531], [10.176, 9.251, 14.169], [2.694, 3.268, 11.169], [5.653, 8.899, 6.214], [4.717, 10.113, 6.779], [10.487, 3.394, 6.721], [9.324, 4.731, 17.797], [10.009, 5.523, 14.67], [4.291, 6.368, 11.044], [4.727, 6.508, 23.471], [1.278, 8.19, 17.7], [0.053, 3.084, 17.962], [6.166, 10.011, 21.945], [7.919, 4.693, 19.297], [8.89, 6.518, 19.541], [6.668, 7.996, 17.369], [7.856, 1.191, 19.419], [2.652, 8.316, 19.344], [6.465, 3.006, 19.777], [4.385, 1.246, 18.042], [6.38, 6.708, 19.744], [2.285, 6.51, 23.42], [0.915, 3.01, 21.939], [9.978, 10.01, 23.471], [5.051, 1.261, 21.653], [1.159, 6.576, 19.81], [5.233, 3.127, 18.125], [9.061, 10.089, 19.559], [10.3, 8.26, 21.657], [3.689, 10.318, 16.777], [5.052, 8.259, 21.658], [4.007, 8.252, 17.657], [10.301, 4.761, 21.655], [0.049, 9.939, 18.191], [2.285, 3.011, 23.413], [5.854, 10.269, 16.081], [8.831, 4.759, 23.048], [6.168, 3.01, 21.95], [5.159, 6.583, 18.166], [9.978, 6.51, 23.471], [7.792, 8.366, 19.309], [3.694, 9.924, 19.788], [5.051, 4.759, 21.657], [2.327, 1.258, 21.458], [1.225, 2.832, 19.604], [0.916, 6.511, 21.945], [2.285, 10.014, 23.418], [3.579, 4.758, 23.046], [7.536, 3.013, 23.427], [7.579, 4.756, 21.464], [5.454, 7.811, 15.028], [2.641, 4.799, 19.399], [10.394, 6.527, 18.153], [7.579, 1.266, 21.464], [6.519, 4.861, 17.829], [7.578, 8.26, 21.463], [4.726, 10.009, 23.469], [3.579, 1.258, 23.043], [0.208, 6.242, 15.961], [6.165, 6.509, 21.947], [3.196, 9.165, 15.083], [3.58, 8.258, 23.047], [7.536, 10.014, 23.418], [6.592, 9.988, 19.777], [2.329, 4.762, 21.459], [1.153, 9.955, 19.857], [8.83, 8.26, 23.047], [9.979, 3.009, 23.468], [10.3, 1.26, 21.653], [7.034, 1.527, 17.636], [1.299, 4.882, 17.955], [4.726, 3.008, 23.472], [3.734, 6.536, 19.602], [1.299, 1.519, 13.962], [2.837, 1.149, 19.434], [7.536, 6.511, 23.42], [9.006, 2.9, 19.428], [4.004, 4.872, 17.67], [2.328, 8.26, 21.463], [0.916, 10.01, 21.943], [8.832, 1.26, 23.048], [2.747, 5.098, 12.785], [4.333, 2.027, 10.224], [5.515, 2.673, 16.097], [2.381, 4.989, 16.003], [9.291, 8.33, 17.8], [7.796, 8.855, 15.035], [1.296, 1.267, 11.883], [6.939, 3.977, 14.879], [3.084, 6.646, 14.537], [9.689, 1.307, 14.662], [4.024, 8.327, 12.75], [7.534, 1.602, 14.945], [9.768, 5.599, 11.751], [1.227, 8.154, 15.353], [3.75, 3.104, 19.56], [9.874, 1.179, 17.416]]}, "run_times": ["melt and quench of 2 cells with the learned potential PET-MAD, 64 runs (160 atoms): 2,224 to 5,007 s each on 4 vCPUs (AMD EPYC, Intel Xeon).", "r²SCAN relaxation, 128 runs (160 atoms): 94 to 841 s each on 16 vCPUs (AMD EPYC, Intel Xeon).", "HSE06 single point, 4 runs (160 atoms): 440 to 697 s each on 16 vCPUs (AMD EPYC, Intel Xeon)."]}